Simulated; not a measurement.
{"formula": "La2RhSn6", "space_group": "Amm2", "property": "electric field gradients and quadrupole couplings", "method": {"name": "r²SCAN", "program": "dft", "known_error": "In our tests on 74 crystals, 83 quadrupole couplings of various elements lay typically 10% from the measured ones, and within 25% four times in five, though small ones can be far off."}, "notes": ["The gradients are for atoms at rest. Vzz is the tensor's principal value of largest size. A coupling is the size of eQVzz/h, for the isotope's tabulated quadrupole moment Q (Stone, IAEA, INDC(NDS)-0833, 2021). A site's number counts its element's sites in the structure's order.", "Spin–orbit coupling is left out, which can move the gradients at and beside Sn. In our tests it moved some heavy elements' by next to nothing, and Bi's in Bi₂Se₃ by over half."], "structure": {"cell": {"a": 4.528, "b": 4.47, "c": 24.382}, "sites": [["La", "2a", 0, 0, 0], ["La", "2a", 0, 0, 0.3343], ["Rh", "2b", 0.5, 0, 0.5548], ["Sn", "2a", 0, 0, 0.6111], ["Sn", "2a", 0, 0, 0.7289], ["Sn", "2b", 0.5, 0, 0.1122], ["Sn", "2b", 0.5, 0, 0.2305], ["Sn", "2b", 0.5, 0, 0.449], ["Sn", "2b", 0.5, 0, 0.8746]], "relaxed_in": "r²SCAN", "starting_structure": "a calculated one from the Alexandria database"}, "values": {"sites": {"La1": {"Vzz_1e21_V_per_m2": 6.13, "asymmetry": 0.49, "Vzz_axis": "along c", "isotope": "139La", "quadrupole_coupling_size_MHz": 30.6, "highest_NQR_line_MHz": 6.39}, "La2": {"Vzz_1e21_V_per_m2": -2.66, "asymmetry": 0.77, "Vzz_axis": "along b", "isotope": "139La", "quadrupole_coupling_size_MHz": 13.3, "highest_NQR_line_MHz": 2.66}, "Rh": {"Vzz_1e21_V_per_m2": -3.8, "asymmetry": 0.08}, "Sn1": {"Vzz_1e21_V_per_m2": 16.8, "asymmetry": 0.2}, "Sn2": {"Vzz_1e21_V_per_m2": -15.4, "asymmetry": 0.63}, "Sn3": {"Vzz_1e21_V_per_m2": 18.2, "asymmetry": 0.1}, "Sn4": {"Vzz_1e21_V_per_m2": -14.5, "asymmetry": 0.72}, "Sn5": {"Vzz_1e21_V_per_m2": 7.84, "asymmetry": 0.23}, "Sn6": {"Vzz_1e21_V_per_m2": -15.0, "asymmetry": 0.06}}}, "ground_state": {"method": "r²SCAN", "program": "dft", "energy_above_hull_meV_per_atom": 30, "magnetic_order": "none"}, "notes_on_the_results": {"notes": ["At Rh, Sn1, Sn2, Sn3, Sn4, Sn5 and Sn6, a coarser mesh of k-points may change the gradient by up to a quarter, or by 0.04 × 10²¹ V/m² where it is small."]}, "run_times": {"this_property": ["r²SCAN single point with electric field gradients, 2 runs (9 atoms): 24 s (800 k-points) and 69 s (1,600 k-points) on 16 vCPUs (AMD EPYC)."]}}